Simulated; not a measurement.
{"formula": "Zr2TiAgC", "space_group": "P4/mmm", "property": "electric field gradients and quadrupole couplings", "method": {"name": "r²SCAN", "program": "dft", "known_error": "In our tests on 74 crystals, 83 quadrupole couplings of various elements lay typically 10% from the measured ones, and within 25% four times in five, though small ones can be far off."}, "notes": ["The gradients are for atoms at rest. Vzz is the tensor's principal value of largest size. A coupling is the size of eQVzz/h, for the isotope's tabulated quadrupole moment Q (Stone, IAEA, INDC(NDS)-0833, 2021)."], "caution": "Some of these results are doubtful; see the notes after them.", "structure": {"cell": {"a": 4.531, "c": 4.216}, "sites": [["Zr", "2e", 0, 0.5, 0.5], ["Ti", "1a", 0, 0, 0], ["Ag", "1c", 0.5, 0.5, 0], ["C", "1b", 0, 0, 0.5]], "relaxed_in": "r²SCAN", "starting_structure": "a calculated one from the Alexandria database"}, "values": {"sites": {"Zr": {"Vzz_1e21_V_per_m2": -20.8, "asymmetry": 0.09, "isotope": "91Zr", "quadrupole_coupling_size_MHz": 88.6, "highest_NQR_line_MHz": 26.5}, "Ti": {"Vzz_1e21_V_per_m2": -14.0, "asymmetry": 0.0, "Vzz_axis": "along c (towards a neighbouring C)", "isotope": "49Ti", "quadrupole_coupling_size_MHz": 83.8, "highest_NQR_line_MHz": 18.0}, "Ag": {"Vzz_1e21_V_per_m2": -1.25, "asymmetry": 0.0}, "C": {"Vzz_1e21_V_per_m2": -0.29, "asymmetry": 0.0}}}, "ground_state": {"method": "r²SCAN", "program": "dft", "energy_above_hull_meV_per_atom": 97, "magnetic_order": "none"}, "notes_on_the_results": {"notes": ["At Zr, Ag and C, a coarser mesh of k-points may change the gradient by up to a quarter, or by 0.04 × 10²¹ V/m² where it is small."]}, "run_times": {"this_property": ["r²SCAN single point with electric field gradients, 2 runs (5 atoms): 10 s (2,178 k-points) and 16 s (4,394 k-points) on 4 vCPUs (AMD EPYC)."]}}